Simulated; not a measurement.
{"formula": "CdGeP2", "space_group": "I-42d", "property": "surface energy and band edges", "of": {"face": "(0 0 1)", "terminations": ["2 P, with CdGe at 1.35 Å beneath it as cut", "CdGe, with 2 P at 1.35 Å beneath it as cut"]}, "method": {"name": "r²SCAN on a slab", "program": "dft"}, "notes": ["The cut breaks 6.0 Cd–P (2.56 Å) and 6.0 Ge–P (2.34 Å) bonds per nm², for the two new faces together.", "The slab's two sides differ, so its energy and stress are their means, and any pair of numbers is in the order of the terminations.", "The slab is bare and stoichiometric. A learned potential (PET-OMat) chose its cut.", "The remaining notes are on the crystal's structure and ground state.", "The gap in r²SCAN is typically 20 to 30% too narrow, by our tests."], "caution": "Some of these results are doubtful; see the notes after them.", "values": {"mean_surface_energy_J_per_m2": null, "ionisation_energy_eV": null, "electron_affinity_eV": null}, "structure": {"cell": {"a": 5.76, "c": 10.828}, "sites": [["Cd", "4a", 0, 0, 0], ["Ge", "4b", 0, 0, 0.5], ["P", "8d", 0.2834, 0.25, 0.125]], "relaxed_in": "r²SCAN", "starting_structure": "a measured one from the Crystallography Open Database", "slab": {"atoms": 32, "thickness_A": 21.7, "surface_cell": {"a": 5.76, "b": 5.76, "gamma": 90.0}}}, "ground_state": {"method": "r²SCAN", "program": "dft", "energy_above_hull_meV_per_atom": 0, "magnetic_order": "none"}, "notes_on_the_results": {"notes": ["As cut, the slab has an electric field inside, from a polar cut or from charge that passes between its sides, and it wasn't relaxed. Another termination of this face needn't have one. Such a field tilts a slab's levels, and makes its energy depend on its thickness. So its figures are unreliable, and none is given as a value."], "on_the_method": {"known_error": "None applies, since it gives no value."}}, "run_times": {"this_property": ["The learned potential PET-OMat, first guess at the structure, which DFT may not use (8 atoms): 7 s on 4 vCPUs (AMD EPYC).", "The learned potential PET-OMat, screening and relaxations of candidate slabs, 3 runs (at most 128 atoms): from 40 s (1 face) to 3.2 min (13 faces) on 16 vCPUs (Intel Xeon), summing to 4.8 min.", "r²SCAN relaxation in a fixed cell, 8 runs (cell with vacuum): from 29 s (24 atoms, 9 k-points, 4 steps) to 37 min (64 atoms, 12 k-points, 6 steps) on 16 vCPUs, summing to 57 min.", "r²SCAN single point, 9 runs: from 12 s (8 atoms, 54 k-points) to 3.3 min (8 atoms, 1,040 k-points) on 4 vCPUs (Intel Xeon), summing to 12 min.", "r²SCAN single point, 19 runs: from 10 s (16 atoms, 105 k-points) to 18 min (64 atoms, 48 k-points, cell with vacuum) on 16 vCPUs, summing to 42 min.", "r²SCAN single point with band energies, 4 runs (cell with vacuum): from 2.3 min (40 atoms, 9 k-points, bands at 20 k-points) to 13 min (64 atoms, 15 k-points, bands at 18 k-points) on 16 vCPUs, summing to 29 min.", "r²SCAN single point with band energies (8 atoms, 75 k-points, bands at 1 k-point): 12 s on 4 vCPUs (Intel Xeon).", "HSE06 single point with band energies (8 atoms, 75 k-points, bands at 3 k-points): 26 s on 16 vCPUs (AMD EPYC).", "HSE06 single point, 4 runs (cell with vacuum): from 6.1 min (24 atoms, 4 k-points) to 3.7 h (48 atoms, 6 k-points) on 16 vCPUs (Intel Xeon), summing to 5.8 h.", "Together these used 130 vCPU-hours.", "These runs were for 6 cuts of its faces together."]}}